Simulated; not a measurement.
{"formula": "LiScZrS4", "space_group": "Imma", "property": "relaxed structure and formation energy", "method": {"name": "r²SCAN", "program": "dft", "known_error": "On compounds other than oxides and halides in our tests, it missed measured formation enthalpies by 0.06 eV per atom and volumes by 1.6% on average. Its competing phases and elements may have used any of our builds. Put on one zero, their energies agreed within 0.13 meV per atom in nine of ten, but about one magnetic run in fifty ended in another state."}, "notes": ["A learned potential took the relaxation's first steps, and DFT finished it. No distortion of lower symmetry was looked for, except any that an order of spins or orbitals brings, so the crystal may be unstable against one.", "The hull is built from a list of measured and predicted phases of these elements, in the same method. Most of those were relaxed by a learned potential and then loosely by DFT, which in a few left the potential's cell as it was.", "In our tests the cohesive energies of 22 transition metals missed by 0.4 eV per atom on average, and a compound carries its elements' errors in proportion.", "A label such as S1 counts that element's sites, in the structure's order.", "The formation energy is relative to bcc Li, hcp Sc (ferromagnetic in r²SCAN, unlike the real metal; the moments lower that metal by about 40 meV per Sc atom), ω-Zr (lower in r²SCAN than its usual form) and orthorhombic S₈.", "Our list of phases has no other structure of this formula, so none was compared.", "The gap in r²SCAN is typically 20 to 30% too narrow, by our tests."], "structure": {"cell": {"a": 7.52, "b": 7.513, "c": 10.626}, "sites": [["Li", "4e", 0, 0.25, 0.6188], ["Sc", "4a", 0, 0, 0], ["Zr", "4c", 0.25, 0.25, 0.25], ["S", "8h", 0, 0.0145, 0.2448], ["S", "8i", 0.2347, 0.25, 0.0096]], "relaxed_in": "r²SCAN", "before_relaxation": {"source": "a calculated one from the Alexandria database", "space_group": "Imma", "cell": {"a": 7.543, "b": 7.548, "c": 10.656}, "sites": [["Li", "4e", 0, 0.25, 0.6188], ["Sc", "4a", 0, 0, 0], ["Zr", "4c", 0.25, 0.25, 0.25], ["S", "8h", 0, 0.0142, 0.2449], ["S", "8i", 0.2342, 0.25, 0.0092]]}}, "values": {"formation_energy_eV_per_atom": -1.931, "energy_above_hull_meV_per_atom": 0, "cohesive_energy_eV_per_atom": 5.23, "band_gap_eV": 1.4, "gap_is_direct": true, "least_direct_gap_eV": 1.4, "density_g_per_cm3": 3.0, "volume_Å3_per_atom": 21.44, "magnetic_order": "none", "dimensions_of_bonding": 3, "is_polar": false, "nearest_neighbours_Å": {"Li–S": 2.42, "Zr–S": 2.56, "Sc–S": 2.58}, "neighbours": {"Li": "4 S (2 at 2.42 and 2 at 2.46 Å) [LiS₄ tetrahedron]", "Sc": "6 S (4 at 2.58 and 2 at 2.60 Å) [ScS₆ octahedron, angles 86 to 94°]", "Zr": "6 S (2 at 2.56 and 4 at 2.58 Å) [ZrS₆ octahedron, angles 86 to 94°]", "S1": "1 Li at 2.46 Å, 2 Zr at 2.58 Å and 1 Sc at 2.60 Å", "S2": "1 Li at 2.42 Å, 1 Zr at 2.56 Å and 2 Sc at 2.58 Å"}, "shortest_distances_of_other_pairs_Å": {"Sc–Sc": 3.76, "Sc–Zr": 3.76, "Zr–Zr": 3.76}, "lowest_mixture_of_other_formulas": [{"formula": "LiScS2", "space_group": "R-3m", "share_of_atoms": 0.571, "formation_energy_eV_per_atom": -2.023, "structure_is_from": "the Materials Project"}, {"formula": "ZrS2", "space_group": "P-3m1", "share_of_atoms": 0.429, "formation_energy_eV_per_atom": -1.793, "structure_is_from": "the Materials Project"}], "energy_above_that_mixture_meV_per_atom": -6}, "notes_on_the_results": {"notes": ["Through its 4 S, Li shares corners with 6 Sc and 6 Zr. Through its 6 S, Sc shares edges with 2 Sc and 4 Zr, and corners with 6 Li. Through its 6 S, Zr shares edges with 4 Sc and 2 Zr, and corners with 6 Li.", "The relaxed crystal is itself among the listed phases, one from Alexandria.", "No moments survive from a start with parallel spins.", "The band gap is direct, at Γ."]}, "run_times": {"relaxation_and_ground_state": ["The learned potential PET-MAD, first guess at the structure, which DFT may not use (14 atoms): 11 s on 4 vCPUs (Intel Xeon).", "r²SCAN single point, 2 runs (14 atoms): 9 s (3×3×3 k-mesh, spin-polarised) and 16 s (5×5×5 k-mesh) on 4 vCPUs (Intel Xeon).", "r²SCAN relaxation (14 atoms, 3×3×3 k-mesh, 5 steps): 11 s on 4 vCPUs (AMD EPYC).", "r²SCAN single point with band energies (14 atoms, 3×3×3 k-mesh, bands at 54 k-points): 6 s on 16 vCPUs (AMD EPYC).", "r²SCAN single point with band energies (14 atoms, 3×3×3 k-mesh, bands at 4 k-points): 6 s on 4 vCPUs (Intel Xeon).", "Together these used 5.1 vCPU-minutes."]}}